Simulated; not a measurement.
{"formula": "Ti4CoGe", "space_group": "P4/mcc", "property": "electric field gradients and quadrupole couplings", "method": {"name": "r²SCAN", "program": "dft", "known_error": "In our tests on 74 crystals, none a known magnet or with a U, 83 quadrupole couplings lay typically 10% from the measured ones, but small ones can be far off, and in four salts with nearly degenerate d orbitals Fe's Mössbauer splittings were mostly 1.6 to 3 times too large."}, "notes": ["The gradients are for atoms at rest. Vzz is the tensor's principal value of largest size. A coupling is the size of eQVzz/h, for the isotope's tabulated quadrupole moment Q (Stone, IAEA, INDC(NDS)-0833, 2021).", "The gradients are those of the magnetic state, whose order, uneven filling of the orbitals or slight distortion can give a site a gradient or an asymmetry that the structure's symmetry forbids. Where it makes a site's atoms differ, the largest is given. An NQR line leaves out the hyperfine field of that order, which would split it.", "The remaining notes are on the crystal's structure and ground state.", "r²SCAN puts the magnetic metals Cr, Fe and Co too low in energy beside many of their compounds, so one that has been made can seem unstable, most of all where that element is among its competing phases."], "caution": "Some of these results are doubtful; see the notes after them.", "values": {"sites": {"Ti": {"Vzz_1e21_V_per_m2": 1.96, "asymmetry": 0.24, "isotope": "49Ti", "quadrupole_coupling_size_MHz": 11.7, "highest_NQR_line_MHz": 2.49}, "Co": {"Vzz_1e21_V_per_m2": -2.62, "asymmetry": 0.0, "Vzz_axis": "along c (towards a neighbouring Co)", "isotope": "59Co", "quadrupole_coupling_size_MHz": 26.6, "highest_NQR_line_MHz": 5.7}, "Ge": {"Vzz_1e21_V_per_m2": 11.9, "asymmetry": 0.0, "isotope": "73Ge", "quadrupole_coupling_size_MHz": 56.6, "highest_NQR_line_MHz": 9.43}}}, "structure": {"cell": {"a": 6.053, "c": 5.114}, "sites": [["Ti", "8m", 0.1496, 0.326, 0], ["Co", "2a", 0, 0, 0.25], ["Ge", "2c", 0.5, 0.5, 0.25]], "relaxed_in": "r²SCAN", "starting_structure": "a calculated one from the Alexandria database"}, "ground_state": {"method": "r²SCAN", "program": "dft", "energy_above_hull_meV_per_atom": 105, "magnetic_order": "antiferromagnetic"}, "notes_on_the_results": {"notes": ["By Löwdin's projections, Co's d orbitals hold 7.90 electrons, and dxy + dx²−y² − (dxz + dyz)/2 − dz² is +0.05, with z along the axis of Vzz. These counts move charge from anions to cations, so they compare only between sites with like neighbours, and to about 0.03 electron. A positive imbalance makes Vzz more positive, but uneven p orbitals, which aren't counted, often outweigh it.", "At Ti and Ge, a coarser mesh of k-points may change the gradient by up to a quarter, or by 0.04 × 10²¹ V/m² where it is small.", "The remaining notes are on the crystal's structure and ground state.", "Only some starts reach its moments, and DFT often gives such a metal moments that the real one lacks, so this one's may not be real."]}, "run_times": {"this_property": ["r²SCAN single point with electric field gradients, 2 runs (12 atoms, spin-polarised): 75 s (448 k-points) and 2.7 min (1,008 k-points) on 16 vCPUs (Intel Xeon).", "r²SCAN single point (12 atoms, 448 k-points, spin-polarised): 29 s on 16 vCPUs (AMD EPYC).", "Together these used 70 vCPU-minutes."]}}